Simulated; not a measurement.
{"formula": "Mn(HF2)F3", "space_group": "C2/c", "property": "magnetic ground state among collinear orders", "method": {"name": "r²SCAN+U+rVV10 (U = 1.7 eV on Mn)", "program": "dft", "known_error": "On oxides and halides with a U in our tests, it told rightly whether a magnet has a net moment or is an antiferromagnet in 158 of 184, missed measured ordered moments by 0.3 μB on average, and gave an order to 10 of 11 that really have none. Its competing phases and elements may have used any of our builds. Put on one zero, their energies agreed within 0.13 meV per atom in nine of ten, but about one magnetic run in fifty ended in another state."}, "notes": ["The moments are spins alone, and a site's is that within a sphere whose radius is about 0.4 of its atom's shortest bond.", "A label such as F3 counts that element's sites, in the structure's order.", "In our tests on five chlorides and bromides, the gap in r²SCAN with a U was up to 1.5 eV too narrow. We have tested no fluoride, whose gap may be several eV too narrow."], "caution": "Some of these results are doubtful; see the notes after them.", "values": {"magnetic_order": "ferromagnetic", "kind_of_order_is_decided_in_this_method": false, "net_moment_μB_per_formula_unit": 3.0, "magnetisation_T": 0.46, "site_moments_μB": {"Mn": 2.39, "F3": 0.08}, "list_of_orders": [{"order": "parallel spins", "energy_meV_per_magnetic_atom": 0}, {"order": "spins opposed in none of the Mn–Mn pairs at 3.47 Å, half at 5.00 Å and half at 5.15 Å", "energy_meV_per_magnetic_atom": 0.1}, {"order": "spins opposed in none of the Mn–Mn pairs at 3.47 Å, all at 5.00 Å and all at 5.15 Å", "energy_meV_per_magnetic_atom": 0.2}, {"order": "spins opposed in half of the Mn–Mn pairs at 3.47 Å, half at 5.00 Å and none at 5.15 Å", "energy_meV_per_magnetic_atom": 3.5}, {"order": "spins opposed in all of the Mn–Mn pairs at 3.47 Å, all at 5.00 Å and none at 5.15 Å", "energy_meV_per_magnetic_atom": 6.2}]}, "structure": {"cell": {"a": 8.48, "b": 5.843, "c": 6.936, "beta": 117.31}, "sites": [["Mn", "4a", 0, 0, 0], ["H", "4e", 0, 0.309, 0.25], ["F", "4e", 0, 0.8808, 0.25], ["F", "8f", 0.0495, 0.2881, 0.4326], ["F", "8f", 0.2263, 0.0577, 0.1499]], "relaxed_in": "r²SCAN+U+rVV10 (U = 1.7 eV on Mn)", "starting_structure": "a calculated one from the Alexandria database"}, "ground_state": {"method": "r²SCAN+U+rVV10", "program": "dft", "energy_above_hull_meV_per_atom": 54}, "notes_on_the_results": {"notes": ["By their coarse meshes of k-points, the list's energies can be several meV off.", "The magnetic order is undecided, since the lowest states are too close to rank with confidence. One of them has opposed spins and no net moment, and the values are for another.", "This is the lowest state found from nine collinear starts. The list's distances and energies, per Mn, are from rougher runs with fewer k-points, on the structure relaxed from parallel spins. With the full k-points, and relaxed only where that promised a gain, the best other state lies 0.1 meV per Mn higher. The gap depends on the order: in r²SCAN+U+rVV10 and on the same k-points, another state, with opposed spins and no net moment, has a gap that is 0.12 eV wider. The list leaves out further states, from +3.7 up."]}}